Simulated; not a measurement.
{"formula": "YMg2Pt", "space_group": "Cmcm", "property": "surface energy and work function", "of": {"face": "(0 0 1)", "termination": "Mg, with YPt at 1.61 Å beneath it as cut"}, "method": {"name": "r²SCAN on a slab", "program": "dft", "known_error": "In our r²SCAN tests, work functions were 0.2 eV too low on average and up to 0.7 (37 faces of 16 crystals), and five elements' mean surface energies within 21% of measurement; compounds' are untested."}, "notes": ["The surface stress is rough: in our test on one face of a metal, it went from 0.8 to 1.9 N/m with the mesh and the thickness.", "The slab is bare and stoichiometric. A learned potential (PET-OMat) chose its cut and starting positions, from which r²SCAN relaxed it. A reconstruction may have been missed, and no other thickness was tried.", "The values leave out spin–orbit coupling."], "structure": {"cell": {"a": 4.189, "b": 10.077, "c": 8.26}, "sites": [["Y", "4c", 0, 0.0595, 0.25], ["Mg", "8f", 0, 0.3477, 0.0553], ["Pt", "4c", 0, 0.7645, 0.25]], "relaxed_in": "r²SCAN", "starting_structure": "a calculated one from the Alexandria database", "slab": {"atoms": 16, "thickness_A": 16.5, "surface_cell": {"a": 4.19, "b": 5.46, "gamma": 67.4}}}, "values": {"surface_energy_J_per_m2": 0.99, "work_function_eV": 3.2, "tensile_surface_stress_averaged_over_directions_N_per_m": 1.5, "outer_atoms_move_out_from_slab_middle_A": {"Mg": -0.08}}, "ground_state": {"method": "r²SCAN", "program": "dft", "energy_above_hull_meV_per_atom": 9, "magnetic_order": "none"}, "notes_on_the_results": {"notes": ["The cut breaks 19.0 Y–Mg (3.41 Å), 14.2 Mg–Mg (3.02 to 3.20 Å) and 9.5 Mg–Pt (2.76 Å) bonds per nm², for the two new faces together."]}, "run_times": {"this_property": ["The learned potential PET-OMat, first guess at the structure, which DFT may not use (8 atoms): 7 s on 4 vCPUs (AMD EPYC).", "The learned potential PET-OMat, screening and relaxations of candidate slabs, 3 runs (at most 112 atoms): from 29 s (1 face) to 2.8 min (13 faces) on 16 vCPUs (AMD EPYC), summing to 3.8 min.", "r²SCAN relaxation in a fixed cell, 2 runs (cell with vacuum): 80 s (24 atoms, 45 k-points, 4 steps) and 98 s (16 atoms, 81 k-points, 5 steps) on 4 vCPUs (Intel Xeon).", "r²SCAN single point, 2 runs: 18 s (8 atoms, 1,183 k-points) and 2.3 min (24 atoms, 91 k-points, cell with vacuum) on 4 vCPUs.", "r²SCAN single point, 2 runs: 17 s (8 atoms, 1,352 k-points) and 19 s (16 atoms, 169 k-points, cell with vacuum) on 16 vCPUs.", "r²SCAN relaxation in a fixed cell (40 atoms, 20 k-points, cell with vacuum, 5 steps): 68 s on 16 vCPUs (Intel Xeon).", "r²SCAN single point, 2 runs: 50 s (8 atoms, 1,302 k-points) and 62 s (40 atoms, 42 k-points, cell with vacuum) on 16 vCPUs (Intel Xeon).", "Together these used 2.3 vCPU-hours.", "These runs were for 3 cuts of its faces together."]}}